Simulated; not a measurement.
{"formula": "CaCu3Co4O12", "space_group": "Im-3", "property": "pair of antisites", "of": {"defect": "Co and Cu on each other's sites", "charge": 0}, "method": {"name": "r²SCAN+U (U = 2.3 eV on Co) supercell, relaxed in a fixed cell", "program": "dft", "known_error": "It wasn't checked against measurement; in our tests larger cells changed it by up to 0.52 eV, and may change it by more where the two atoms aren't neighbours or leave their sites."}, "notes": ["Two nearby atoms of unlike elements, from among Ca, Co and Cu, were exchanged in a ferromagnetic supercell of 80 atoms that repeats every 10.0 Å, and all atoms were relaxed in the fixed cell.", "The remaining notes are on the crystal's structure and ground state.", "r²SCAN binds monovalent Cu in oxides too weakly against divalent Cu and the metal, by about 0.1 eV for each Cu atom in our test against measurement. So it makes Cu₂O unstable against CuO and Cu, though the real one is stable.", "r²SCAN+U can choose the wrong magnetic order, or give one to a crystal that really has none."], "caution": "Some of these results are doubtful; see the notes after them.", "structure": {"cell": {"a": 7.089}, "sites": [["Ca", "2a", 0, 0, 0], ["Cu", "6b", 0, 0.5, 0.5], ["Co", "8c", 0.25, 0.25, 0.25], ["O", "24g", 0, 0.1751, 0.3095]], "relaxed_in": "r²SCAN+U (U = 2.3 eV on Co)", "starting_structure": "a calculated one from the Materials Project"}, "values": {"energy_to_exchange_two_nearby_atoms_eV": 0.48}, "ground_state": {"method": "r²SCAN+U", "program": "dft", "energy_above_hull_meV_per_atom": 47, "magnetic_order": "ferromagnetic"}, "notes_on_the_results": {"notes": ["Those differ slightly, which adds to the error of any difference between the runs, and can by itself fail a check.", "The cheapest pair is Co–Cu (3.07 Å), whose exchange takes 0.48 eV.", "The mean distance to the atoms that were nearest to each site goes from 1.90 to 1.95 Å with Cu on Co's site (6 O) and from 1.83 to 1.84 Å with Co on Cu's site (4 O).", "The exchanged atoms' moments: Cu +0.9 μB, against +0.0 on its own site; Co +1.8 μB, against +0.0 on its own site. Each is counted in a sphere whose size follows the atom's shortest bond, so part of a change can come from that. It changes the crystal's net moment by +5.90 μB.", "With a U, electrons can settle in several states. Those beside the swap weren't fully searched, and no start moved an electron between atoms, so a lower state may have been missed.", "A learned potential (PET-OMat) gave DFT its first guesses, and found no other low minimum by pushing the atoms around this pair, leaving aside any in which it goes back. Also relaxed: another Co–Cu (3.07 Å), at the same energy; a third Co–Cu (3.07 Å), 0.02 eV higher. The calculation didn't finish for a start with other spins, which might be lower. Further pairs were relaxed only with that potential, which puts Ca–Cu (3.54 Å), Ca–Cu (3.55 Å), another Ca–Cu (3.54 Å) and Ca–Co (3.07 Å) higher, though it can misrank them.", "The remaining notes are on the crystal's structure and ground state.", "One compound that might be among its lowest competing phases, Cu₅Co₁₉O₃₂ (structure by analogy, space group R3m, with 56 atoms in its primitive cell), went uncalculated, so the energy above the hull may be too low.", "In its magnetic order, a distortion strains the crystal by up to 0.2%, which is averaged out in the structure that is given.", "The ground state's Fermi level lies about 0.2 eV below a gap of about 0.5 eV, with 1 hole between them for every 20 atoms.", "The crystal comes out as a metal with its U, which suits insulators: a U favours moments, and an order of charges or orbitals that would open a gap can be missed."]}, "run_times": {"this_property": ["The learned potential PET-OMat, relaxations of a supercell with an antisite pair (80 atoms, 7 defect positions): 53 s on 16 vCPUs (AMD EPYC).", "r²SCAN+U relaxation in a fixed cell, 4 runs (80 atoms, 3×3×3 k-mesh, spin-polarised): from 5.0 min (4 steps) to 46 min (10 steps) on 16 vCPUs (AMD EPYC), summing to 73 min.", "r²SCAN+U single point, 6 runs (spin-polarised): from 50 s (20 atoms, 768 k-points) to 66 min (80 atoms, 192 k-points) on 16 vCPUs (AMD EPYC), summing to 2.5 h.", "r²SCAN+U single point (20 atoms, 108 k-points, spin-polarised): 28 s on 4 vCPUs (AMD EPYC).", "r²SCAN+U single point (80 atoms, 192 k-points, spin-polarised): 87 min on 32 vCPUs (Intel Xeon).", "r²SCAN+U single point, with its SCF unconverged, 3 runs (80 atoms, 3×3×3 k-mesh, spin-polarised): 37 to 42 min each on 16 vCPUs (AMD EPYC), summing to 2.0 h.", "r²SCAN+U single point, unfinished, 2 runs (80 atoms, 3×3×3 k-mesh, spin-polarised): 5.0 h each on 32 vCPUs (AMD EPYC).", "r²SCAN+U single point (80 atoms, 3×3×3 k-mesh, spin-polarised): 3.1 h on 32 vCPUs (AMD EPYC).", "Together these used 556 vCPU-hours.", "Its runs, timed or not, include those on the perfect crystal."]}}